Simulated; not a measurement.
{"formula": "Se2O5", "space_group": "P2_1/c", "property": "doping limits", "method": {"name": "r²SCAN+rVV10 supercells of the charged native defects, at one k-point, corrected for their size, and set against HSE06's band edges", "program": "VASP 6.6.1, with our DFT code for the band edges and the permittivity, and pydefect 0.10.1 for the correction", "known_error": "Where two crystals' limits differed by 0.75 eV or more, the one with the lower value had reached the higher measured carrier density in 26 of 26 p-type pairs, mostly against three oxides, and 36 of 47 n-type ones, and in wide gaps the limits can be too hopeful by 0.7 eV or more."}, "notes": ["A limit is the Fermi level at which the first of these native defects costs nothing, and says nothing of whether a dopant dissolves or is shallow.", "The remaining notes are on the crystal's structure and ground state.", "The gap in r²SCAN+rVV10 is typically 20 to 30% too narrow, by our tests."], "caution": "The crystal's structure or ground state is in some doubt; see the notes after the results.", "values": {"host_band_gap_eV": 4.68, "p_type_limit_above_valence_band_eV": null, "n_type_limit_below_conduction_band_eV": null, "growth_for_these_limits": "the only one that competing phases leave", "are_only_lower_bounds": true}, "structure": {"cell": {"a": 4.494, "b": 6.956, "c": 13.59, "beta": 92.37}, "sites": [["Se", "4e", 0.0015, 0.2033, 0.1291], ["Se", "4e", 0.1483, 0.2483, 0.8618], ["O", "4e", 0.2082, 0.6098, 0.8777], ["O", "4e", 0.2073, 0.154, 0.0384], ["O", "4e", 0.2062, 0.7567, 0.6408], ["O", "4e", 0.2332, 0.5167, 0.3446], ["O", "4e", 0.2476, 0.2103, 0.2294]], "relaxed_in": "r²SCAN+rVV10", "starting_structure": "a measured one from the Crystallography Open Database"}, "ground_state": {"method": "r²SCAN+rVV10", "program": "our DFT code", "energy_above_hull_meV_per_atom": 80, "magnetic_order": "none"}, "notes_on_the_results": {"notes": ["The limits are from vacancies of Se and O; interstitial Se and O; the antisites Se on O and O on Se. Of the sites of O, only three were calculated. Net charges are in brackets, with any spin. The elements' usual charges are no guide here, so each is taken with its electrons paired at growing charges of both signs, up to one that is too great for it, and beyond 4 only as far as its ions' full charges lead. Unpaired electrons are tried where one of those states has a level for them. A listed state needn't be the defect's stable one anywhere in the gap, and at a high charge may include carriers that the host traps beside it. A defect that rebuilds its bonds in a way that wasn't calculated may cost less, which would make a limit too hopeful. The supercell has 112 atoms, and its images lie 11.4 Å apart. There, at one mean-value k-point, away from Γ, VASP relaxed 152 defect structures with PBEsol, and then, with r²SCAN+rVV10, each defect's best at each charge that it held. A relaxation stops, often at its first step in the second functional, once it is predicted to gain under 4 meV more in the first or 8 meV in the second, and that gain is counted. One that runs out of steps may have up to 50 meV left. The size correction (after Kumagai and Oba) uses a static permittivity of 3.0 to 14.2 by axis.", "Aligned by the mean electrostatic potential, HSE06's valence-band top lies 0.59 eV below r²SCAN+rVV10's, and its conduction-band bottom 0.46 eV above r²SCAN+rVV10's, whose gap is 3.63 eV with the supercell's settings. HSE06 can make a gap this wide too narrow, and both limits too hopeful. In our tests the limits were up to 0.7 eV too hopeful in main-group oxides and nitrides, and the gaps fell shortest in salts, while those of titanates and a tantalate were about right. The chemical potentials are bounded by the crystal's competing phases, calculated in our DFT code with r²SCAN+rVV10 at 0 K, and by O₂ at 1000 K and 1 bar, with free energies from CODATA and the NIST-JANAF tables. Any lower form of its own formula is ignored. These energies put the crystal 71 meV per atom above its competing phases of other formulas, so it is taken as level with them, which narrows the chemical potentials' range or fixes them. No growth is in equilibrium with so unstable a crystal. Its own atoms' chemical potentials are on average 0.07 eV higher than those that are used, and one element's may be many times that, which could shift a limit either way.", "p-type limit: not settled, since a calculation gave no energy for the Se vacancy (2+) and the Se vacancy (4+) and the whole cell rearranged around interstitial Se (2+), Se on O (2+), Se on O (4+) and Se on O (3+), which might pin first. The structures that did settle put it at 0.89 eV or more, counted from the valence-band top into the gap. With the Fermi level at that value, the O vacancy (2+) costs nothing. This is with chemical potentials, counted from the elements at 0 K, of −2.26 eV for Se and 0.00 eV for O, in equilibrium with solid SeO₂ from the Materials Project. By these energies the crystal can't form from O₂ at 1000 K and 1 bar (−1.10 eV for O).", "In that growth, with the Fermi level at the valence-band top, the formation energies, in the order in which the donors would pin it, are −1.77 eV for the O vacancy (2+), −2.82 eV for interstitial Se (4+), −1.87 eV for interstitial Se (3+, spin 1/2), −0.89 eV for interstitial O (2+), −0.26 eV for the O vacancy (+, spin 1/2) and 0.20 eV for interstitial O (+, spin 1/2). For interstitial O (4+), Se on O (6+) and O on Se (2+) there is only a rough estimate from PBEsol, by which each would pin the Fermi level later. Around the O vacancy (2+), one O atom nearby moves 1.5 Å, to lie between two empty sites, and then has 2 Se at 1.78 to 1.87 Å, while 3 other O atoms move 0.9 to 1.4 Å towards the site.", "n-type limit: not settled, since a calculation gave no energy for the Se vacancy (4−) and the Se vacancy (6−) and the whole cell rearranged around one form of the O vacancy (4−) and interstitial O (4−), which might pin first. The structures that did settle put it at 2.03 eV or more, counted from the conduction-band bottom into the gap. With the Fermi level at that value, the O vacancy (2−) costs nothing. This is in the same growth.", "In that growth, with the Fermi level at the conduction-band bottom, the formation energies, in the order in which the acceptors would pin it, are −4.07 eV for the O vacancy (2−), −7.54 eV for the O vacancy (4−), −5.16 eV for the O vacancy (3−, spin 1/2), −3.36 eV for interstitial O (2−), −3.95 eV for the Se vacancy (3−, spin 1/2), −3.86 eV for O on Se (3−, spin 1/2), −2.57 eV for the Se vacancy (2−), −1.24 eV for the O vacancy (−, spin 1/2), −1.12 eV for O on Se (−, spin 1/2), −2.04 eV for O on Se (2−), −3.32 eV for O on Se (4−), −1.27 eV for interstitial Se (2−), −0.41 eV for interstitial O (−, spin 1/2), −0.22 eV for Se on O (2−), 0.11 eV for interstitial Se (−, spin 1/2), 0.43 eV for the Se vacancy (−, spin 1/2) and 1.28 eV for Se on O (−, spin 1/2). Where a defect costs more at a greater charge, by these energies it never takes that charge with the Fermi level in the gap. For a lower form of interstitial Se (2−), interstitial Se (4−), interstitial Se (3−), a lower form of Se on O (2−), Se on O (4−) and a lower form of O on Se (4−) there is only a rough estimate from PBEsol, by which each would pin the Fermi level later. Around the O vacancy (2−), one O atom nearby moves 1.7 Å, and then has 1 Se at 1.65 Å, while one other O atom moves 1.0 Å.", "The O vacancy (4+), the O vacancy (3+), interstitial Se (6+), interstitial Se (5+), Se on O (8+), O on Se (4+) and O on Se (3+) are left out, since each doesn't hold that charge here, and takes electrons from the valence band or from distant atoms. O on Se (6−), O on Se (8−) and O on Se (5−) are left out, since each gave no energy, so a limit may in truth lie deeper in the gap. Whether a defect holds a charge was tested only in PBEsol or r²SCAN, so a state that is left out might be held with the Fermi level between r²SCAN's band edge and HSE06's. One of the runs for each of interstitial Se (4+), interstitial Se (6+), Se on O (4+), Se on O (6+), Se on O (8+), the Se vacancy (2−), interstitial Se (4−), O on Se (4−) and O on Se (3−, spin 1/2) gave no usable energy, so a cheaper form may have been missed.", "The remaining notes are on the crystal's structure and ground state.", "Learned potentials relaxed some other structures of this formula and put them higher, and DFT didn't calculate them, so one may still be lower."]}, "run_times": {"this_property": ["Our DFT code, r²SCAN single point, 2 runs (28 atoms): 18 s (24 k-points) and 27 s (96 k-points) on 4 vCPUs (Intel Xeon 6975P-C).", "Our DFT code, r²SCAN single point with band energies (28 atoms, 24 k-points, bands at 59 k-points): 3 s on one H100 GPU.", "Our DFT code, r²SCAN single point with band energies, 4 runs (28 atoms): from 24 s (24 k-points, bands at 23 k-points) to 48 s (70 k-points, bands at 4 k-points) on 4 vCPUs (Intel Xeon), summing to 2.4 min.", "Our DFT code, HSE06 single point with band energies (28 atoms, 18 k-points, bands at 4 k-points): 2.5 min on 16 vCPUs (AMD EPYC).", "Our DFT code, r²SCAN DFPT Γ-point phonons, permittivity and Born charges with their ground state (28 atoms, 24 k-points, further k-points of its own for the field's response): 80 s on 16 vCPUs (AMD EPYC).", "pydefect, finite-size charge corrections, 147 runs: 2 to 5 s each on 4 vCPUs, summing to 8.1 min.", "Our DFT code, r²SCAN DFPT permittivity and Born charges with their ground state (28 atoms, 24 k-points, further k-points of its own for the field's response): 5 s on one H100 GPU.", "Our DFT code, RPA@r²SCAN dielectric matrix at one q-point with its ground state (28 atoms, 2 k-points, 1,771 empty bands, 150 eV screening cutoff): 48 s on 16 vCPUs (AMD EPYC).", "Our DFT code, DD-RSH-CAM single point (28 atoms, 18 k-points): 87 s on 16 vCPUs (AMD EPYC).", "Our DFT code, DD-RSH-CAM's screened stand-in single point with band energies (28 atoms, 18 k-points, bands at 4 k-points): 4.7 min on 16 vCPUs (AMD EPYC).", "Its runs, timed or not, include those on the perfect crystal, and any on an element, but not those behind its hull of competing phases."]}}